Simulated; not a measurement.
{"formula": "NaRu(CO3)2", "space_group": "R-3", "property": "magnetic ground state among collinear orders", "method": {"name": "r²SCAN", "program": "dft", "known_error": "On insulators without a U in our tests, it told rightly whether a magnet has a net moment or is an antiferromagnet in 124 of 135, missed measured ordered moments by 0.4 μB on average, and gave an order to 9 of 22 that really have none. Its competing phases and elements may have used any of our builds. Put on one zero, their energies agreed within 0.13 meV per atom in nine of ten, but about one magnetic run in fifty ended in another state."}, "notes": ["The moments are spins alone, and a site's is that within a sphere whose radius is about 0.4 of its atom's shortest bond. That holds only a third to three quarters of a 4d or 5d ion's spin.", "The nearest spins form triangles, whose three spins can't all be opposed. So a non-collinear order, which this search leaves out, may be lower."], "caution": "Some of these results are doubtful; see the notes after them.", "structure": {"cell": {"a": 4.751, "c": 15.96}, "sites": [["Na", "3a", 0, 0, 0], ["Ru", "3b", 0, 0, 0.5], ["C", "6c", 0, 0, 0.2379], ["O", "18f", 0.0157, 0.2781, 0.2391]], "relaxed_in": "r²SCAN", "starting_structure": "a calculated one from the Alexandria database"}, "values": {"magnetic_order": "antiferromagnetic", "kind_of_order_is_decided_in_this_method": true, "net_moment_μB_per_formula_unit": 0.0, "site_moments_μB": {"Ru": [0.64, -0.64]}, "list_of_orders": [{"order": "the ground state's order (spins opposed in 2/3 of the Ru–Ru pairs at 4.75 Å and 2/3 at 5.99 Å)", "energy_meV_per_magnetic_atom": -4.9}, {"order": "spins opposed in 2/3 of the Ru–Ru pairs at 4.75 Å and 1/3 at 5.99 Å", "energy_meV_per_magnetic_atom": -4.9}, {"order": "parallel spins", "energy_meV_per_magnetic_atom": 0}, {"order": "spins opposed in none of the Ru–Ru pairs at 4.75 Å and all at 5.99 Å", "energy_meV_per_magnetic_atom": 0.0}]}, "ground_state": {"method": "r²SCAN", "program": "dft", "energy_above_hull_meV_per_atom": 1}, "notes_on_the_results": {"notes": ["By their coarse meshes of k-points, the list's energies can be several meV off.", "Spins are opposed in 2/3 of the Ru–Ru pairs at 4.75 Å and in 2/3 at 5.99 Å. The spins form alternating (012) layers, 3.7 Å apart.", "This is the lowest state found from five collinear starts. The list's distances and energies, per Ru, are from rougher runs with fewer k-points, on the structure relaxed from parallel spins. With the two compared states relaxed and with the full k-points, this state lies 5.2 meV per Ru below parallel spins. The list leaves out the state without moments, which lies at +346.", "Without a U, the gap in r²SCAN of a compound with moments on an open d shell can be several times too narrow.", "The ground state leaves out spin–orbit coupling, which is strong on Ru, and can change or remove the moments, and with them the order and any gap."]}}